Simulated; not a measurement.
{"material": "amorphous SiO₂/largely crystalline HfO₂ with an oxide layer of 75% Ge and 25% Pr", "family": "dipole layers between amorphous silica and largely crystalline hafnia", "design": {"dopant": "Ge", "codopant": "Pr", "share": 25}, "added_cations_1e14_per_cm2": {"Ge": 5.44, "Pr": 1.81}, "method": "Learned potentials made this structure. NEP89 quenched the two films, and PET-MAD relaxed them, and then, with every mass set to 25 u, melted the middle of the stack at 5000 K, held it at 3200 K for 4.5 ps, cooled it to 1400 K in 9 ps and then to 100 K, and relaxed it. r²SCAN in our DFT code at 500 eV (PAW, Γ point, dipole correction) then relaxed it for up to 12 steps, towards 0.12 eV/Å. Atoms tagged 0 stayed where the potentials put them, and those tagged 2 moved as one body. The undoped stacks' and crystalline oxides' values were calculated beforehand in our DFT code, with the same PAW files. A threshold shift is the vacuum step of a blank, which is the same stack with a layer of HfO₂, less this stack's. The learned potential is poor for open 4f shells, so it melted La in place of Pr, and only the DFT relaxation tells the two apart. There Pr is trivalent, with its 4f electrons held in the core, so their levels are left out of the gap.", "check_against_measurements": "This method missed its check: for six elements, differences between mean shifts were 0.32 V off, where 0.25 was allowed and predicting no change gives 0.44. That supports a large change's direction, and not its size. The other quantities are unchecked. No measured shift was compared for Ge. No measured shift was compared for Pr.", "limits": "There is no silicon channel, gate metal or fixed charge, and the layer was put at the interface by hand. The potentials have no explicit long-range electrostatics. PET-MAD's energies favour large dipoles more than r²SCAN's do, so it probably exaggerates differences between layers. The slab's free faces can set its gap. The melt's height is fixed by an assumed volume for each oxide, which the added thickness mostly repeats.", "note": "This is one small glass. Its step scatters from glass to glass by 0.6 to 1.2 V, depending on the layer, so only the mean of many is a prediction. A state's shares are as our DFT code divides it among the atoms, and another division would give other shares.", "caution": "Some of these results are doubtful; see the notes after them.", "zero_of_the_shifts": "The blank only adds HfO₂ to HfO₂, which should shift nothing, yet its vacuum step lies 0.26 ± 0.05 V from that of the stack with no layer, for an unknown cause. So the zero of these shifts is unsure by about that much, and those from the blank were mostly more negative than the measured ones. This layer's mean shift is negative from the blank and positive from the stack with no layer, so the calculation doesn't show which way it moves a threshold.", "threshold_shift_of_all_cells_V": {"mean": -0.194, "standard_error": 0.071, "cells": 126, "mean_from_the_stack_with_no_layer": 0.079}, "r2SCAN": {"vacuum_step_hafnia_less_silica_eV": -0.042, "slab_gap_eV": 2.775, "highest_filled_state_shares": {"O": 0.95, "Si": 0.0, "Hf": 0.05, "Ge": 0.0, "Pr": 0.0}, "lowest_empty_state_shares": {"O": 0.56, "Si": 0.02, "Hf": 0.07, "Ge": 0.32, "Pr": 0.02}, "threshold_shift_V": -1.661, "largest_force_left_eV_per_angstrom": 0.106, "dopants": {"Ge": {"effective_coordination_number": 4.05, "oxygen_bond_angstrom": 1.781, "share_of_its_oxygens_on_Si": 0.19, "share_of_its_oxygens_on_Hf": 0.62}, "Pr": {"effective_coordination_number": 5.32, "oxygen_bond_angstrom": 2.444, "share_of_its_oxygens_on_Si": 0.46, "share_of_its_oxygens_on_Hf": 0.46}}, "Si_O_Si_bridges": 44, "oxygens_on_one_Si": 8, "O_O_bonds": 0}, "structure_from_the_learned_potentials": {"cell_angstrom": [10.5, 10.5, 29.0], "elements": "O O O O O Si Si Si Si O Si Si O O O O O O O O Si Si O O Si Si O O O O Si O O Si Si O O Si O O Si Si Si Si O Si O O O O O O Si Si O O O Si O O O O O Si O O O O O Si O O Hf O Hf Hf Hf Hf O O O O O O O O O O O Hf O O O O O O O O O O O O O O Hf Hf Hf O O O O O Hf Hf Hf O O O O O Hf Hf Hf Hf Hf Hf O Hf O Hf Hf O O O O O Hf Hf O O Hf O O O Ge O Pr Ge Ge O Ge O O O Ge Ge Pr O O O O O O O O O O", "tags": "01101001111001001110010101100011110000111111101110000111000000000011100122111121112121122122212112121221121221212121121212212222112211112122211211111111111111111111111", "positions_angstrom": [[1.5, 6.109, 8.582], [0.044, 1.404, 11.63], [10.258, 9.605, 15.679], [9.453, 1.032, 5.255], [10.451, 7.144, 12.752], [4.208, 8.184, 6.26], [9.647, 2.476, 6.05], [9.741, 5.712, 12.929], [0.146, 8.449, 11.739], [4.024, 9.151, 10.747], [7.462, 3.939, 9.531], [3.072, 6.487, 8.448], [7.533, 4.379, 7.951], [6.424, 3.4, 15.061], [8.498, 3.562, 5.636], [2.8, 2.696, 7.574], [2.176, 1.186, 9.838], [1.083, 3.371, 10.255], [5.948, 7.319, 11.319], [9.347, 2.106, 7.613], [7.524, 4.675, 6.364], [10.214, 4.212, 10.376], [7.769, 8.031, 7.693], [6.931, 5.086, 10.584], [6.704, 9.218, 7.723], [0.114, 6.826, 8.946], [9.884, 4.823, 14.35], [3.265, 4.152, 5.489], [8.193, 6.123, 5.98], [9.105, 8.671, 5.453], [1.478, 1.982, 11.085], [5.786, 2.936, 12.368], [9.13, 0.425, 9.722], [6.451, 1.896, 11.317], [9.963, 10.041, 5.766], [0.976, 9.902, 5.247], [5.645, 8.907, 6.538], [2.952, 1.328, 8.438], [5.452, 0.617, 11.142], [1.593, 3.677, 15.519], [6.72, 6.005, 11.913], [4.346, 7.55, 11.058], [9.226, 0.533, 11.318], [10.476, 3.564, 15.345], [9.82, 5.537, 9.516], [2.338, 2.895, 6.017], [5.689, 9.971, 16.131], [3.767, 6.64, 9.886], [8.157, 6.009, 12.707], [3.351, 7.867, 7.613], [0.69, 3.065, 5.885], [9.98, 10.101, 7.388], [4.397, 5.188, 6.128], [4.951, 10.226, 9.874], [5.965, 9.205, 9.166], [5.808, 5.663, 13.256], [5.934, 4.643, 5.924], [2.359, 10.478, 5.862], [3.961, 5.355, 7.696], [3.424, 9.337, 5.44], [2.252, 0.192, 7.494], [2.692, 1.472, 5.267], [4.458, 0.77, 8.702], [8.807, 7.499, 6.586], [10.143, 7.243, 7.45], [4.354, 6.725, 5.513], [0.185, 7.916, 10.153], [8.887, 3.356, 10.065], [6.521, 2.641, 9.865], [9.003, 0.622, 8.17], [7.481, 0.161, 7.74], [9.598, 3.89, 16.647], [3.894, 5.13, 23.325], [5.044, 3.379, 23.749], [8.345, 9.697, 19.105], [5.458, 3.502, 18.312], [3.025, 4.989, 16.287], [2.605, 1.69, 16.317], [10.294, 3.388, 23.753], [1.461, 6.928, 19.831], [5.712, 6.885, 16.41], [1.779, 4.994, 17.931], [2.602, 3.386, 23.7], [6.708, 0.003, 19.983], [5.365, 5.13, 21.936], [8.98, 0.488, 17.696], [3.867, 4.574, 14.215], [5.364, 8.632, 21.933], [10.291, 10.387, 23.748], [6.243, 1.377, 15.684], [7.849, 10.386, 23.699], [7.891, 8.635, 21.742], [5.365, 1.633, 21.93], [6.799, 6.656, 20.025], [2.599, 10.383, 23.696], [4.018, 10.452, 19.972], [4.319, 5.31, 17.977], [2.643, 1.638, 21.741], [1.468, 10.423, 20.155], [2.642, 8.637, 21.736], [0.712, 7.289, 16.755], [5.041, 10.382, 23.746], [5.039, 6.88, 23.748], [3.89, 3.262, 19.534], [2.93, 5.122, 19.644], [1.23, 10.388, 22.223], [2.6, 1.492, 19.613], [7.892, 5.134, 21.744], [10.29, 6.884, 23.749], [5.03, 8.243, 14.112], [7.848, 6.888, 23.699], [3.5, 7.112, 12.376], [6.483, 3.382, 22.224], [0.15, 3.655, 18.471], [1.233, 3.388, 22.225], [6.926, 8.755, 18.137], [9.135, 3.294, 19.549], [7.894, 1.638, 21.742], [4.361, 8.614, 18.219], [7.851, 3.386, 23.7], [2.865, 8.746, 19.658], [3.892, 8.631, 23.322], [9.142, 8.635, 23.327], [7.989, 4.929, 19.686], [6.479, 6.882, 22.224], [9.145, 5.134, 23.328], [2.598, 6.887, 23.692], [3.897, 1.632, 23.324], [9.768, 5.627, 18.697], [5.552, 6.989, 18.511], [6.48, 10.383, 22.223], [0.114, 8.637, 21.937], [1.446, 3.433, 20.084], [6.483, 3.589, 20.025], [1.749, 9.203, 18.036], [3.131, 6.669, 15.21], [9.146, 1.637, 23.328], [5.383, 10.328, 18.454], [0.115, 1.641, 21.937], [2.643, 5.132, 21.739], [1.228, 6.886, 22.22], [7.744, 7.801, 15.132], [2.324, 10.223, 15.5], [0.114, 5.136, 21.935], [6.15, 8.359, 15.503], [7.864, 1.276, 11.844], [7.654, 5.571, 15.682], [4.28, 6.561, 13.865], [0.248, 7.086, 18.5], [3.68, 0.957, 17.771], [5.043, 3.314, 13.917], [3.983, 6.865, 19.914], [1.466, 9.212, 12.194], [9.386, 9.505, 11.865], [9.419, 0.594, 15.991], [1.247, 9.026, 16.412], [3.184, 10.236, 13.086], [9.668, 8.292, 19.079], [4.5, 1.643, 14.495], [10.41, 1.906, 15.199], [6.228, 1.719, 17.626], [10.31, 4.639, 11.919], [2.495, 1.828, 12.312], [1.342, 2.001, 17.838], [6.909, 4.985, 17.883], [3.985, 3.21, 16.592], [7.968, 0.778, 15.056]]}, "structure_after_r2SCAN": {"cell_angstrom": [10.5, 10.5, 29.0], "elements": "O O O O O Si Si Si Si O Si Si O O O O O O O O Si Si O O Si Si O O O O Si O O Si Si O O Si O O Si Si Si Si O Si O O O O O O Si Si O O O Si O O O O O Si O O O O O Si O O Hf O Hf Hf Hf Hf O O O O O O O O O O O Hf O O O O O O O O O O O O O O Hf Hf Hf O O O O O Hf Hf Hf O O O O O Hf Hf Hf Hf Hf Hf O Hf O Hf Hf O O O O O Hf Hf O O Hf O O O Ge O Pr Ge Ge O Ge O O O Ge Ge Pr O O O O O O O O O O", "tags": "01101001111001001110010101100011110000111111101110000111000000000011100122111121112121122122212112121221121221212121121212212222112211112122211211111111111111111111111", "positions_angstrom": [[1.5, 6.109, 8.582], [0.006, 1.54, 11.606], [10.075, 9.991, 15.49], [9.453, 1.032, 5.255], [10.5, 7.325, 12.692], [4.208, 8.184, 6.26], [9.647, 2.476, 6.05], [9.705, 5.943, 12.79], [0.181, 8.616, 11.678], [3.966, 9.252, 10.682], [7.409, 4.014, 9.539], [3.072, 6.487, 8.448], [7.533, 4.379, 7.951], [6.256, 3.793, 14.972], [8.498, 3.562, 5.636], [2.8, 2.696, 7.574], [2.139, 1.253, 9.816], [1.031, 3.462, 10.19], [5.893, 7.484, 11.208], [9.347, 2.106, 7.613], [7.524, 4.675, 6.364], [10.18, 4.315, 10.374], [7.769, 8.031, 7.693], [6.815, 5.195, 10.51], [6.704, 9.218, 7.723], [0.135, 6.884, 8.948], [9.656, 5.124, 14.23], [3.265, 4.152, 5.489], [8.193, 6.123, 5.98], [9.105, 8.671, 5.453], [1.441, 2.093, 11.037], [5.761, 3.081, 12.334], [9.115, 0.498, 9.722], [6.413, 2.001, 11.317], [9.963, 10.041, 5.766], [0.976, 9.902, 5.247], [5.645, 8.907, 6.538], [2.952, 1.328, 8.438], [5.428, 0.696, 11.15], [1.399, 4.114, 15.314], [6.685, 6.198, 11.796], [4.287, 7.665, 10.99], [9.202, 0.644, 11.316], [10.298, 3.891, 15.199], [9.786, 5.635, 9.512], [2.338, 2.895, 6.017], [5.553, 10.345, 15.837], [3.769, 6.672, 9.863], [8.173, 6.3, 12.416], [3.351, 7.867, 7.613], [0.69, 3.065, 5.885], [9.98, 10.101, 7.388], [4.397, 5.188, 6.128], [4.97, 10.275, 9.88], [5.982, 9.248, 9.174], [5.848, 5.92, 13.203], [5.934, 4.643, 5.924], [2.359, 10.478, 5.862], [3.961, 5.355, 7.696], [3.424, 9.337, 5.44], [2.252, 0.192, 7.494], [2.692, 1.472, 5.267], [4.458, 0.77, 8.702], [8.807, 7.499, 6.586], [10.143, 7.243, 7.45], [4.354, 6.725, 5.513], [0.21, 8.023, 10.103], [8.827, 3.476, 10.128], [6.482, 2.705, 9.846], [9.003, 0.622, 8.17], [7.481, 0.161, 7.74], [9.376, 4.19, 16.475], [3.671, 5.672, 23.096], [4.821, 3.922, 23.52], [8.123, 10.117, 18.975], [5.272, 3.976, 18.091], [2.803, 5.414, 16.133], [2.407, 2.117, 16.107], [10.071, 3.931, 23.524], [1.235, 7.412, 19.605], [5.6, 7.309, 16.193], [1.563, 5.473, 17.747], [2.379, 3.929, 23.471], [6.491, 0.505, 19.791], [5.142, 5.673, 21.707], [8.78, 0.902, 17.541], [3.763, 4.937, 14.021], [5.14, 9.174, 21.704], [10.068, 10.93, 23.519], [6.118, 1.751, 15.536], [7.626, 10.929, 23.47], [7.668, 9.178, 21.513], [5.142, 2.176, 21.702], [6.588, 7.181, 19.777], [2.376, 10.926, 23.467], [3.801, 10.945, 19.772], [4.134, 5.788, 17.764], [2.42, 2.181, 21.512], [1.247, 10.953, 19.916], [2.418, 9.18, 21.507], [0.59, 7.685, 16.5], [4.818, 10.925, 23.517], [4.816, 7.423, 23.519], [3.695, 3.75, 19.306], [2.743, 5.609, 19.442], [1.006, 10.931, 21.994], [2.393, 1.999, 19.394], [7.669, 5.677, 21.515], [10.067, 7.427, 23.52], [4.964, 8.555, 13.866], [7.624, 7.431, 23.47], [3.429, 7.222, 12.273], [6.26, 3.925, 21.995], [-0.061, 4.128, 18.298], [1.01, 3.931, 21.996], [6.695, 9.262, 17.948], [8.95, 3.833, 19.422], [7.671, 2.18, 21.514], [4.135, 9.11, 17.989], [7.628, 3.928, 23.472], [2.643, 9.246, 19.437], [3.669, 9.174, 23.093], [8.919, 9.178, 23.098], [7.781, 5.446, 19.467], [6.256, 7.425, 21.995], [8.922, 5.677, 23.099], [2.375, 7.43, 23.463], [3.674, 2.175, 23.095], [9.535, 6.101, 18.376], [5.329, 7.501, 18.277], [6.257, 10.926, 21.994], [-0.109, 9.18, 21.708], [1.252, 3.951, 19.872], [6.271, 4.122, 19.804], [1.496, 9.641, 17.833], [3.053, 7.065, 15.061], [8.923, 2.18, 23.099], [5.168, 10.814, 18.288], [-0.108, 2.184, 21.708], [2.42, 5.675, 21.51], [1.005, 7.429, 21.992], [7.674, 8.167, 14.919], [2.176, 10.583, 15.288], [-0.11, 5.679, 21.706], [6.089, 8.744, 15.258], [7.83, 1.377, 11.825], [7.539, 5.913, 15.521], [4.238, 6.83, 13.77], [0.068, 7.538, 18.237], [3.464, 1.391, 17.548], [4.917, 3.643, 13.794], [3.769, 7.369, 19.684], [1.484, 9.411, 12.091], [9.384, 9.618, 11.841], [9.264, 0.973, 15.855], [1.08, 9.425, 16.189], [3.189, 10.453, 13.053], [9.445, 8.727, 18.762], [4.337, 2.011, 14.399], [10.325, 2.24, 15.072], [6.007, 2.145, 17.45], [10.339, 4.796, 11.897], [2.474, 2.02, 12.247], [1.162, 2.495, 17.636], [6.739, 5.409, 17.652], [3.752, 3.654, 16.414], [7.854, 1.23, 14.877]]}, "notes_on_the_results": {"known_limit": "Where our DFT code holds a lanthanide's 4f shell in the core, it uses pslibrary's PAW files with an added f projector. That projector was set by agreement with VASP, so a repeat in VASP isn't wholly independent. "}, "run_times": ["melt and quench of 2 cells with the learned potential PET-MAD, 64 runs (167 atoms): 2,354 to 7,652 s each on 4 vCPUs (AMD EPYC, Intel Xeon).", "r²SCAN relaxation in our DFT code, 128 runs (167 atoms): 115 to 1,089 s each on 16 vCPUs (AMD EPYC, Intel Xeon).", "HSE06 single point in our DFT code, 4 runs (167 atoms): 449 to 905 s each on 16 vCPUs (AMD EPYC, Intel Xeon)."]}